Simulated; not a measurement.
{"formula": "SrRh6GeAs3", "space_group": "P-6m2", "property": "relaxed structure and formation energy", "method": {"name": "r²SCAN", "program": "dft", "known_error": "On compounds other than oxides and halides in our tests, it missed measured formation enthalpies by 0.06 eV per atom and volumes by 1.6% on average. Its competing phases and elements may have used any of our builds. Put on one zero, their energies agreed within 0.13 meV per atom in nine of ten, but about one magnetic run in fifty ended in another state."}, "notes": ["A learned potential took the relaxation's first steps, and DFT finished it. No distortion of lower symmetry was looked for, except any that an order of spins or orbitals brings, so the crystal may be unstable against one.", "The hull is built from a list of measured and predicted phases of these elements, in the same method. Most of those were relaxed by a learned potential and then loosely by DFT, which in a few left the potential's cell as it was.", "In our tests the cohesive energies of 22 transition metals missed by 0.4 eV per atom on average, and a compound carries its elements' errors in proportion.", "The states at the Fermi level are averaged over about 0.1 eV.", "A label such as Rh1 counts that element's sites, in the structure's order.", "Our list of phases has no other structure of this formula, so none was compared."], "values": {"formation_energy_eV_per_atom": -0.705, "energy_above_hull_meV_per_atom": 0, "cohesive_energy_eV_per_atom": 4.97, "band_gap_eV": 0.0, "states_at_fermi_level_per_eV_per_atom": 0.44, "unenhanced_sommerfeld_coefficient_mJ_per_K2_per_mol_of_atoms": 1.04, "density_g_per_cm3": 9.59, "volume_Å3_per_atom": 15.78, "magnetic_order": "none", "dimensions_of_bonding": 3, "is_polar": false, "nearest_neighbours_Å": {"Rh–As": 2.47, "Rh–Ge": 2.52, "Sr–As": 3.07}, "neighbours": {"Sr": "6 As at 3.07 Å and 6 Rh at 3.18 Å [SrAs₆ trigonal prism]", "Rh1": "1 Ge at 2.53 Å, 4 As at 2.57 Å and 6 Rh (2 at 2.84 and 4 at 2.94 Å)", "Rh2": "2 As at 2.47 Å, 2 Ge at 2.52 Å, 6 Rh (2 at 2.84 and 4 at 2.94 Å) and 2 Sr at 3.18 Å", "Ge": "9 Rh (6 at 2.52 and 3 at 2.53 Å) [tricapped trigonal prism]", "As": "6 Rh (2 at 2.47 and 4 at 2.57 Å) and 2 Sr at 3.07 Å"}, "shortest_distances_of_other_pairs_Å": {"Sr–Sr": 3.83, "Ge–Ge": 3.83}, "lowest_mixture_of_other_formulas": [{"formula": "Sr6Rh30As19", "space_group": "P3", "share_of_atoms": 0.682, "formation_energy_eV_per_atom": -0.72, "structure_is_from": "the Materials Project"}, {"formula": "SrRh6Ge4", "space_group": "P-6m2", "share_of_atoms": 0.182, "formation_energy_eV_per_atom": -0.68, "structure_is_from": "OQMD"}, {"formula": "Rh2GeAs", "space_group": "Pmc2_1", "share_of_atoms": 0.099, "formation_energy_eV_per_atom": -0.599, "structure_is_from": "OQMD"}, {"formula": "Rh2As", "space_group": "Fm-3m", "share_of_atoms": 0.037, "formation_energy_eV_per_atom": -0.525, "structure_is_from": "the Materials Project"}], "energy_above_that_mixture_meV_per_atom": -11}, "structure": {"cell": {"a": 7.23, "c": 3.834}, "sites": [["Sr", "1a", 0, 0, 0], ["Rh", "3j", 0.5356, 0.4644, 0], ["Rh", "3k", 0.2023, 0.7977, 0.5], ["Ge", "1c", "1/3", "2/3", 0], ["As", "3k", 0.8086, 0.1914, 0.5]], "relaxed_in": "r²SCAN", "before_relaxation": {"source": "a calculated one, made by putting other elements into a structure from the Materials Project or the Crystallography Open Database and relaxing it with the learned potential PET-OMat", "space_group": "P-6m2", "cell": {"a": 7.283, "c": 3.865}, "sites": [["Sr", "1a", 0, 0, 0], ["Rh", "3j", 0.5353, 0.4647, 0], ["Rh", "3k", 0.2012, 0.7988, 0.5], ["Ge", "1c", "1/3", "2/3", 0], ["As", "3k", 0.8081, 0.1919, 0.5]]}}, "notes_on_the_results": {"notes": ["Through its 6 As, Sr shares faces with 2 Sr, edges with 12 Rh, and corners with 12 Rh. Through its 4 As, Rh1 shares edges with 2 Sr and 4 Rh, and corners with 4 Sr and 12 Rh (Rh–As–Rh 71 to 136°). Through its 2 As, Rh2 shares edges with 2 Sr, and corners with 10 Rh (Rh–As–Rh 71 to 131°). That count leaves out Ge.", "The formation energy is relative to fcc Sr (ferromagnetic in r²SCAN, unlike the real metal; the moments lower that metal by about 8 meV per Sr atom), fcc Rh, diamond Ge and black As (not its usual form).", "The relaxed crystal is itself among the listed phases, one from OQMD.", "No lower state came from starting with parallel spins."]}, "run_times": {"relaxation_and_ground_state": ["The learned potential PET-MAD, first guess at the structure, which DFT may not use (11 atoms): 12 s on 4 vCPUs (AMD EPYC).", "r²SCAN single point, 5 runs (11 atoms): from 7 s (225 k-points, light settings) to 17 s (96 k-points, spin-polarised) on 4 vCPUs (AMD EPYC), summing to 62 s.", "r²SCAN relaxation (11 atoms, 250 k-points, 5 steps): 24 s on 4 vCPUs (AMD EPYC).", "r²SCAN single point with band energies (11 atoms, 360 k-points, bands at 128 k-points): 20 s on 16 vCPUs (AMD EPYC).", "Together these used 12 vCPU-minutes."]}}